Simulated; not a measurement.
{"formula": "BiSc2IrO8", "space_group": "Cmmm", "property": "effective masses", "method": {"name": "r²SCAN without spin–orbit coupling or phonons, as the bare bands' conductivity masses, averaged over each edge's carriers at 300 K", "program": "The DFT code and BoltzTraP2 26.3.1", "known_error": "We have no test on magnets or on bands as narrow as its electrons' and holes', whose masses depend strongly on the functional, and whose real carriers often hop as small polarons."}, "notes": ["A carrier's mass is the harmonic mean over directions.", "The distance to the next band is the least at one k-point, among the states within 0.1 eV of the edge.", "Spin–orbit coupling on its heavy atoms can change the masses markedly.", "The moments are held in their order, which a real crystal may have lost at 300 K. Another order, even of nearly the same energy, can halve or double a heavy mass.", "The remaining notes are on the crystal's structure and ground state.", "The magnetic orders were compared without spin–orbit coupling, which is strong on Ir, and can change which is lowest.", "r²SCAN can choose the wrong magnetic order, or give one to a crystal that really has none."], "caution": "Some of these results are doubtful; see the notes after them.", "values": {"electron_mass_mₑ": 8.7, "electron_masses_by_direction_mₑ": {"along b": 4.7, "along a": 9.8, "along c": 33}, "electron_density_of_states_mass_mₑ": 12, "effective_density_of_conduction_states_at_300_K_per_cm3": 1e+21, "distance_to_the_next_conduction_band_of_its_spin_eV": 0.04, "hole_mass_mₑ": 3.5, "hole_masses_by_direction_mₑ": {"along a": 1.7, "along b": 4.1, "along c": 35}, "hole_density_of_states_mass_mₑ": 6.0, "effective_density_of_valence_states_at_300_K_per_cm3": 3.7e+20, "distance_to_the_next_valence_band_of_its_spin_eV": 0.18}, "structure": {"cell": {"a": 6.674, "b": 6.835, "c": 6.43}, "sites": [["Bi", "2a", 0, 0, 0], ["Sc", "4l", 0, 0.5, 0.2544], ["Ir", "2d", 0, 0, 0.5], ["O", "4g", 0.3119, 0, 0], ["O", "4h", 0.2873, 0, 0.5], ["O", "8n", 0, 0.1889, 0.2697]], "relaxed_in": "r²SCAN", "starting_structure": "a calculated one from the Alexandria database"}, "ground_state": {"method": "r²SCAN", "program": "dft", "energy_above_hull_meV_per_atom": 0, "magnetic_order": "antiferromagnetic"}, "notes_on_the_results": {"notes": ["The gap of these bands, 0.85 eV, is well under HSE06's, 2.11, so their edges may be other states than the real ones, or have other shapes.", "The magnetic cell is twice as large as the crystal's primitive cell. That folds the bands, so the next band can be the same one, brought from another wavevector.", "The remaining notes are on the crystal's structure and ground state.", "Without a U, the gap in r²SCAN of a compound with moments on an open d shell can be several times too narrow."]}, "run_times": {"this_property": ["r²SCAN single point with band energies, 6 runs (24 atoms, 128 k-points, spin-polarised): from 13 s (bands at 2 k-points) to 1.7 min (bands at 320 k-points) on 16 vCPUs (AMD EPYC), summing to 5.1 min.", "BoltzTraP2, band interpolation and Boltzmann transport (24 atoms, 12 bands, 443 irreducible k-points): 10 s on 4 vCPUs (AMD EPYC).", "Together these used 82 vCPU-minutes."]}}